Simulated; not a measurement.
{"formula": "CaMg14Ga", "space_group": "Amm2", "property": "plasma frequency and Fermi velocity", "method": {"name": "r²SCAN", "program": "The DFT code and BoltzTraP2 26.3.1", "known_error": "In our tests on 28 metals, its plasma frequencies missed the measured ones by 13% in the median and were mostly too high, most of all in the magnets Fe and FeSn, at 1.7 and 2.6 times the measured."}, "notes": ["BoltzTraP2 interpolated the bands from 4992 irreducible k-points. The sums over the Fermi surface are at 300 K, without spin–orbit coupling. The plasma frequency is Drude's, unscreened. All electrons are taken to have one mean free path λ, which isn't calculated. Correlations that make electrons heavier are left out."], "caution": "The crystal's structure or ground state is in some doubt; see the notes after the results.", "structure": {"cell": {"a": 10.323, "b": 6.309, "c": 11.297}, "sites": [["Ca", "2a", 0, 0, 0], ["Mg", "2b", 0.5, 0, 0.0091], ["Mg", "2b", 0.5, 0, 0.5069], ["Mg", "4c", 0.2349, 0, 0.3498], ["Mg", "4c", 0.2598, 0, 0.8413], ["Mg", "4d", 0, 0.2432, 0.7497], ["Mg", "4e", 0.5, 0.2452, 0.259], ["Mg", "8f", 0.254, 0.2482, 0.596], ["Ga", "2a", 0, 0, 0.5203]], "relaxed_in": "r²SCAN", "starting_structure": "a calculated one from the Alexandria database"}, "values": {"plasma_frequency_eV": 4.68, "rms_fermi_velocity_1e5_m_per_s": 6.68, "resistivity_times_mean_free_path_1e-16_ohm_m2": 16.0, "lowest_plasma_frequency_eV": 4.23, "highest_plasma_frequency_eV": 4.98, "resistivity_times_mean_free_path_along_best_axis_1e-16_ohm_m2": 14.5, "resistivity_times_mean_free_path_along_worst_axis_1e-16_ohm_m2": 18.7}, "ground_state": {"method": "r²SCAN", "program": "dft", "energy_above_hull_meV_per_atom": 59, "magnetic_order": "none"}, "notes_on_the_results": {"notes": ["The plasma frequency is 4.98 eV along c, 4.78 along b and 4.23 along a, with a root mean square of 4.68. On their own k-mesh, these sums have 0.43 states per eV and atom at the Fermi level.", "The resistivity times λ is 14.5 × 10⁻¹⁶ Ω m² along c, 15.3 along b and 18.7 along a, with a harmonic mean of 16.0.", "The remaining notes are on the crystal's structure and ground state.", "Learned potentials relaxed some other structures of this formula and put them higher, and DFT didn't calculate them, so one may still be lower."]}, "run_times": {"this_property": ["r²SCAN single point with band energies, 13 runs (16 atoms, 120 k-points): from 17 s (bands at 52 k-points) to 2.6 min (bands at 1,745 k-points) on 16 vCPUs (AMD EPYC), summing to 16 min.", "BoltzTraP2, band interpolation and Boltzmann transport, 5 runs (16 atoms, 10 bands): from 5 s (52 irreducible k-points) to 22 s (1,745 irreducible k-points) on 4 vCPUs, summing to 48 s.", "BoltzTraP2, band interpolation and Boltzmann transport (16 atoms, 10 bands, 4,992 irreducible k-points): 82 s on 32 vCPUs (Intel Xeon).", "Together these used 5.1 vCPU-hours."]}}